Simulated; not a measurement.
{"fragment": "SiH4", "formula": "SiH4", "covered_by": "I*, 8 in the cell, or 5.2 a nm²", "face": "NbSi₂(10-12)", "about": "Part of a network of reactions for the thermal atomic layer deposition of NbSi2 on itself. The slab was cut from the crystal at rev-vdW-DF2's lattice (a = 4.810, c = 6.607 Å), and is 7.6 Å thick, with its lowest 52% of atoms held and Si outermost. In rev-vdW-DF2 it had the lowest surface energy, by only 1 to 3%, of 24 endings of 6 low-index faces that aren't polar, each in its smallest cell, at chemical potentials midway between those of the film's equilibria with its two neighbouring solids. In rev-vdW-DF2's tests of this slab with Cl, CO and an adatom, a finer k-mesh than the energies' moved an energy of adsorption by up to 0.006 eV (0.5%), a wider cell (where the site was the same) by 0.01 eV (1.0%), and more held layers by 0.03 eV (2.5%), where the percentages are of those energies' mean size.", "method": "Plane-wave PAW DFT in our DFT code. rev-vdW-DF2 made the structures and vibrations, from starts that learned potentials proposed, and r²SCAN+rVV10, optB88-vdW and RPBE are single points on those structures. optB88-vdW is close kin to rev-vdW-DF2, so their agreement shows little. RPBE has no dispersion, so it binds large fragments too weakly, to the slab and to each other. A star marks what is adsorbed. Energies are electronic, with no zero-point energy unless they say so. PET-MAD ran with D3 dispersion. The slab is Nb27Si60, with its lowest 45 atoms held, in a cell of 1.53 nm² by 25 Å, with a dipole correction. Its k-mesh is 2×2 shifted for structures and 3×3 shifted for energies, which are extrapolated from a Gaussian smearing of 0.2 eV. Each energy had a search for lower electronic states. rev-vdW-DF2's also tested for a magnet, and the other methods have spin only where it found one. In a bond or a structure the slab's atoms are marked (s) and the layer's (l), and z is from the slab's highest atom under the layer alone. Atoms count as bonded within 1.22 times the sum of their covalent radii plus 0.1 Å, and hollows of different stacking aren't told apart. Wavenumbers are with the slab held still, so by the reduced mass the stretch of a bond to one of its atoms is too low, by up to about half where that atom is much the lighter. The layer is held still too, so the stretch of a heavy atom's bond to one of its light atoms can be several times too low. The layer's copies are spectators, and whatever the equation names is added to them. Every structure has that same count, which stay whole on the slab but are arranged anew, and its energy is taken against the layer alone, as its own search arranged it, which needn't be the lowest way. What is added can squeeze the spectators into the rest of a small cell, which can cost more than on a wide face at this coverage. Only a metal atom that is added, bare or in a complex, may bond to spectators, and not if one of its ligands is their like. Any other bond to one counts as another species, and so as another step. Whether such a layer would form, or last at a process's temperature, isn't tested here.", "the_layer_alone_in_rev-vdW-DF2": {"copies_by_their_bonds": {"I to 1 Nb and 1 Si": 6, "I to 1 Si": 2}}, "known_errors": ["Against 9 binding energies of H, O and small molecules on Ru, Rh and Ir, derived from measurements, the mean absolute error was 0.33 eV (29% of the mean size) in rev-vdW-DF2, 0.49 (43%) in r²SCAN+rVV10, 0.33 (29%) in optB88-vdW and 0.29 (25%) in RPBE. In rev-vdW-DF2, all of them were too strong. RPBE's error is mostly that of NH₃ and two alkanes, which it binds too weakly or not at all. In rev-vdW-DF2, 7 differences between them of over 0.2 eV (0.61 on average) were 25% off, and 100% had the right sign. So rev-vdW-DF2 missed our pass mark (0.2 eV and 25%, with differences under 50% off and 85% right in sign). Trends between faces are barely tested. No measured case had a halogen, a precursor or a large ligand, or was on Mo or a compound.", "That check is of clean faces. Among spectators only two values were checked, water's binding among O on Ru and CO's barrier to burning among O on Rh (with 0.44 of a layer, against the measured 0.5), and the mean absolute error was 0.18 eV (20% of the mean size) in rev-vdW-DF2, 0.33 (37%) in r²SCAN+rVV10, 0.18 (21%) in optB88-vdW and 0.27 (30%) in RPBE. These are too few for a pass.", "A lower arrangement may exist. A fragment that is no step's reactant has seldom had such a start.", "Of 161 random states and tops on covered faces, a search twice as long from another seed found one lower by over 0.1 eV for 29 (18%), by 1.12 eV at most, and only a higher one for 25. It found one for 1 of the 2 that had none.", "In 14 random cases with no spin in the narrower cells, VASP's r²SCAN+rVV10 gave the saddles' heights over their two ends within 0.008 eV of this program's on average (1.0% of their mean size), and 0.04 eV at worst."], "search": "The learned potential PET-MAD relaxed 112 starts, and then 64 changes to the lowest. The starts brought the free molecule down onto the layer or into a hole in it, or took its poses from the clean face, so a lower form may lie behind a barrier. Some were set aside, as it broke up (7 starts). Another learned potential relaxed the lowest again. DFT relaxed 5 of the proposed structures.", "reaction": "SiH4(g) → SiH4*", "its_energy_eV": {"covered": {"rev-vdW-DF2": -0.35, "r²SCAN+rVV10": -0.37, "optB88-vdW": -0.28, "RPBE": 0.31, "range": "0.68 eV, 208% of their mean size (0.09 eV without RPBE)", "signs": "differ, but only by RPBE's"}, "clean": {"rev-vdW-DF2": -0.85, "r²SCAN+rVV10": -0.91, "optB88-vdW": -0.69, "RPBE": -0.22}}, "rise_from_the_clean_face_eV": {"rev-vdW-DF2": 0.5, "r²SCAN+rVV10": 0.54, "optB88-vdW": 0.4, "RPBE": 0.53, "range": "0.14 eV, 28% of their mean size (0.14 eV without RPBE)", "signs": "agree"}, "entrance": {"about": "A rough estimate of what it costs to get through the layer. PET-MAD pressed the molecule through the layer onto the slab and lifted it off in several ways, and DFT relaxed only the highest point of the lowest one or two, with the height of its centre held and springs that keep its bonds from stretching far, which can raise it. A point whose layer then moved by over 0.8 Å is passed over, so the easiest way in may be lower. It lay 2.3 Å from the slab. That is no saddle, it includes any rearranging of the layer, and the factor has no entropy. The layer moved by up to 0.5 Å in that relaxation, so a point further in may lie higher.", "above_the_free_molecule_eV": {"rev-vdW-DF2": 0.24, "r²SCAN+rVV10": 0.23, "optB88-vdW": 0.27, "RPBE": 1.04, "range": "0.81 eV, 182% of their mean size (0.04 eV without RPBE)", "signs": "agree"}, "°C": [200, 300, 400], "log10_Boltzmann_factor": {"rev-vdW-DF2": [-2.6, -2.1, -1.8], "r²SCAN+rVV10": [-2.4, -2.0, -1.7], "optB88-vdW": [-2.9, -2.4, -2.0], "RPBE": [-11.0, -9.1, -7.8], "range": [8.6, 7.1, 6.1], "range_without_RPBE": [0.5, 0.4, 0.3]}}, "in_rev-vdW-DF2": {"bonded": "Si to 1 Nb and 1 Si; H to 1 Nb; H to 1 Si", "bonded_on_the_clean_face": "Si to 2 Nb and 1 Si; H to 1 Nb (×2)", "bonds_to_the_slab_Å": {"Si1–Si(s)": [2.49], "Si1–Nb(s)": [2.6], "H2–Nb(s)": [1.89], "H3–Si(s)": [1.68]}, "own_bonds_Å": {"Si1–H2": 1.84, "Si1–H3": 1.72, "Si1–H4": 1.49, "Si1–H5": 1.49}, "bader_charge_e": -0.62, "bader_charges_e": {"Si1": 1.75, "H2": -0.43, "H3": -0.69, "H4": -0.63, "H5": -0.62}, "work_function_eV": {"the_layer_alone": 4.75, "with_it": 4.86}, "wavenumbers_cm-1": "149 199 289 337 463 499 591 688 715 885 1151 1370 1430 2146 2168", "to_the_nearest_spectators_Å": ["H5–I(l) 2.83", "H2–I(l) 3.25", "H2–I(l) 3.35"], "structure_Å": "Si1 0.00 0.00 1.15; H2 -0.44 -1.66 0.48; H3 0.74 1.55 1.09; H4 0.82 -0.42 2.32; H5 -1.31 0.53 1.62; Nb(s) 0.19 -1.07 -1.21; Si(s) 1.06 1.46 -0.56; I(l) -3.98 0.95 2.45; I(l) 0.58 -4.42 1.84; I(l) -3.21 -3.29 1.39"}, "doubts": ["Some of these results are doubtful; see the notes after them."], "notes_on_the_results": {"doubts": ["In rev-vdW-DF2 1 of 2 starts of SiH4* on the clean face didn't stay as they were. The lowest of those became SiH3* + H*, 0.02 eV below the given state, which may be short-lived."]}, "run_times": ["a search for a fragment's layers with the learned potential PET-MAD (103 atoms): 1,825 s on 16 vCPUs (AMD EPYC).", "anneals by molecular dynamics, and relaxations with a learned potential, and not DFT (95 atoms): 102 s on one shared H100.", "relaxations with a learned potential, and not DFT, 2 runs (95 to 100 atoms): 1 to 2 s each on one shared H100.", "rev-vdW-DF2 relaxation of a slab in our DFT code, 10 runs (95 to 100 atoms): 85 to 474 s each on 16 vCPUs (AMD EPYC, Intel Xeon).", "rev-vdW-DF2 single point on a slab in our DFT code, with a search for lower electronic states, 5 runs (95 to 100 atoms): 25 to 960 s each on 16 vCPUs (AMD EPYC, Intel Xeon).", "a search for a fragment's poses with the learned potential PET-MAD (92 atoms): 183 s on 16 vCPUs (AMD EPYC).", "a search for a fragment's poses among spectators with the learned potential PET-MAD (100 atoms): 1,121 s on 16 vCPUs (AMD EPYC).", "r²SCAN+rVV10 single point on a slab in our DFT code, with a search for lower electronic states, 3 runs (95 to 100 atoms): 122 to 170 s each on 16 vCPUs (AMD EPYC).", "optB88-vdW single point on a slab in our DFT code, with a search for lower electronic states, 3 runs (95 to 100 atoms): 76 to 219 s each on 16 vCPUs (AMD EPYC, Intel Xeon).", "RPBE single point on a slab in our DFT code, with a search for lower electronic states, 3 runs (95 to 100 atoms): 53 to 94 s each on 16 vCPUs (AMD EPYC, Intel Xeon).", "rev-vdW-DF2 force constants of an adsorbate by finite differences in our DFT code (100 atoms): 365 s on 16 vCPUs (AMD EPYC).", "rev-vdW-DF2 relaxation with a molecule's height held in our DFT code, with the learned potential PET-MAD choosing the steps, 2 runs (100 atoms): 180 to 275 s each on 16 vCPUs (Intel Xeon)."]}